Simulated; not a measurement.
{"formula": "FeAgZn6", "space_group": "P4/mmm", "property": "orbital make-up of the electronic states", "method": {"name": "r²SCAN, with Löwdin's projections of the states", "program": "our DFT code", "known_error": "In our tests on 61 crystals, our DFT code and VASP agreed within 0.05 eV on a centre and 1 point on a share nine times in ten, but another choice of orbitals often changes a share by 10 to 60% of itself, and typically moves a centre by 0.1 eV, or by 0.3 for an early metal's d and 0.7 for a metal's p."}, "notes": ["Our DFT code projects the states on free atoms' orbitals, made orthogonal by Löwdin's method, and our own script averages over energy, so counts and shares are approximate.", "A shell's centre is the mean energy of the middle 80% of its filled states, over all its element's atoms, and its marks are the means around their 10% and 90% points. Its count includes its share of the bonds, so a formally empty shell has one too.", "In our tests against measurement (in arXiv:1505.05245 and arXiv:2007.11150), r²SCAN put the d states of Zn and Cd 1.6 to 3.2 eV too high.", "Energies are from the Fermi level, and states are counted down to −12 eV, or −17 for Zn 3d. A shell may have gaps between its marks, so its centre is a mean and needn't be a level. Weight in a distant band can pull a mark far out, and the centre too.", "Densities of states are of both spins, and are converged to about 5%, except beside narrow peaks and in dips. Those at the Fermi level are averaged over about 0.1 eV, so beside a steep edge they take in its tail.", "The remaining notes are on the crystal's structure and ground state.", "r²SCAN puts the magnetic metals Cr, Fe and Co too low in energy beside many of their compounds, so one that has been made can seem unstable, most of all where that element is among its competing phases.", "r²SCAN can give a metal moments that are too large, or that the real one lacks, and can choose the wrong order."], "caution": "Some of these results are doubtful; see the notes after them.", "values": {"filled_shells": {"Fe 3d": {"electrons_per_atom": 7.0, "centre_eV": -2.59, "lower_mark_eV": -4.3, "upper_mark_eV": -0.7}, "Ag 4d": {"electrons_per_atom": 9.8, "centre_eV": -5.77, "lower_mark_eV": -7.5, "upper_mark_eV": -4.8}, "Zn 3d": {"electrons_per_atom": 10.0, "centre_eV": -7.89, "lower_mark_eV": -8.5, "upper_mark_eV": -7.2}}, "states_at_the_fermi_level_per_eV_per_atom": 0.35, "mean_states_per_eV_per_atom_in_ranges_from_the_fermi_level": {"−1.5 to 0 eV": 0.39, "−0.3 to 0 eV": 0.33, "0 to 0.3 eV": 0.37, "0 to 1.5 eV": 0.35}, "shares_at_the_fermi_level_percent": {"Fe 3d": 33, "Ag 4d": 2, "Zn 3d": 2, "the rest": 63}, "states_at_the_fermi_level_per_eV_per_atom_of_its_element": {"Fe 3d": 0.93, "Ag 4d": 0.053, "Zn 3d": 0.008}}, "structure": {"cell": {"a": 3.826, "c": 7.634}, "sites": [["Fe", "1a", 0, 0, 0], ["Ag", "1b", 0, 0, 0.5], ["Zn", "1c", 0.5, 0.5, 0], ["Zn", "1d", 0.5, 0.5, 0.5], ["Zn", "4i", 0, 0.5, 0.238]], "relaxed_in": "r²SCAN", "starting_structure": "a calculated one from the Alexandria database"}, "ground_state": {"method": "r²SCAN", "program": "our DFT code", "energy_above_hull_meV_per_atom": 36, "magnetic_order": "antiferromagnetic"}, "notes_on_the_results": {"notes": ["Within 1.5 eV of the Fermi level the density of states, per eV and atom and averaged over about 0.1 eV, is highest (0.64) at +1.35 eV. Within 1.5 eV of the Fermi level it is lowest (0.16) at +0.60 eV.", "The rest of the states lies in shells that aren't named, such as most elements' outer s, or in no orbital, as between the atoms. At the Fermi level it is so large that the named shells are a poor description. Most metals' empty p shells aren't projected on, so their neighbours' counts and shares take in part of that weight."]}, "run_times": {"this_property": ["Our DFT code, r²SCAN single point with density of states (16 atoms, 243 k-points, 1,445-point k-mesh for the density of states, spin-polarised): 32 s on 16 vCPUs (AMD EPYC)."]}}